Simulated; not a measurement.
{"material": "amorphous Ta₂O₅", "defect": "W in place of Ta", "method": "These results are calculated by density functional theory, in the hybrid HSE06 unless a key names another functional. The film is modelled by 6 periodic cells, with no surface, which were chosen from 8 for a low energy and a wide gap. First the learned potential PET-MAD-S 1.6 quenched them from the melt at about 70 K/ps, with springs to keep hot anions from pairing. r²SCAN then aged each by keeping whichever of over 100 local disturbances lowered it, and r²SCAN+rVV10 relaxed it to zero stress. Plain r²SCAN then relaxed its atoms once more. Each site is a random Ta atom of a cell. The film only relaxes about the defect, and isn't melted or annealed with it, so an impurity that was there during growth may be bonded otherwise. Our plane-wave PAW DFT code relaxed each charge at fixed volume and spin, first in r²SCAN (500 eV) from distorted starts and from the neighbouring charges' structures, and then in HSE06 (450 eV) from the best of those, at Γ. Spin–orbit coupling and zero-point motion are left out. Charged cells have Kumagai and Oba's correction, and vertical levels that of Gake et al., both in our own code, with the film's dielectric constants from perturbation theory in r²SCAN, at Γ in one to three of its cells.", "known_error": "In our tests, mostly on vacancies, H and main-group guests in oxides and nitrides, a site's thermodynamic level in HSE06 moved by 0.05 eV in VASP at the same structures (root mean square), by 0.2 in a cell four times as large, and by 0.2 with 60% more starts, which moved a mean of six sites by 0.1. Most hardly moved, and a few by 1 eV or more. Those starts moved HSE06's vertical levels by 0.4 eV, and formation energies in both HSE06 and r²SCAN by 0.2, apart from two sites in Si₃N₄. Where we compared them, HSE06's gaps of such cells lay from about 1.5 eV under measured ones (SiO₂ and AlN) to about 1 over (Nb₂O₅), so whether a level near an edge is in a real film's gap isn't settled.", "check_against_measurements": "In HSE06, eleven vertical levels in amorphous oxides were 0.9 eV from measured absorption, photoemission and detrapping energies (root mean square), which misses our bar of 0.6, though an absorption also has the attraction that these leave out. The error in a change was 1.2 eV, against 2.1 for predicting none. HSE06's thermodynamic levels in two silicate glasses failed against redox potentials in melts: under 80% of pairs were in order, and changes were worse than predicting none. A melt compensates each charge and these cells don't, and the errors follow the defect's charge, by about 1 eV for each unit.", "definitions": "A level is the Fermi level at which two relaxed charges are equal in energy, whatever barrier lies between them. A vertical level keeps the atoms of its first charge, and has no attraction between electron and hole. Each method's edges are its own highest filled and lowest empty levels of the same cell with nothing added. They can be tail states, and they and the film's own traps can lie on the miscoordinated atoms that a fast quench leaves. U is the level at which a charge gains an electron less that at which it loses one. It is given only at sites where every carrier is on or beside the defect, and the spin on the W changes in both steps with no bond between anions made or broken, so its mean needn't be the difference of the mean levels. A carrier counts as spread if under about half of it lies in a sphere of 15 atoms' volume. So small a cell can't hold a shallow, hydrogen-like state. A state with no unpaired electron is spin-restricted. Each method has its own state of each charge, which is the lowest that it found, except that one with a spread carrier has to be 0.7 eV lower to count, and one with a carrier trapped elsewhere 0.5 eV. Charges that weren't tried can be lower, as the film itself can trap further carriers. A bond is any contact within 0.45 Å of the covalent radii's sum that no third atom bridges at over 80°. Formation energies have the Fermi level at the method's own valence edge, and exchange atoms with bcc W and bcc Ta. They leave out what the glass itself gained, where undoing the defect shows a gain. If the W held all the change, its formal valence would be the charge plus 5.", "charges_tried": ["+1", "0", "−1", "−2"], "sites": 6, "levels": [{"charges": "+1/0", "above_valence_edge_in_hse06_ev": {"mean": 3.67, "standard_deviation": 0.24, "sites": 6}, "below_conduction_edge_in_hse06_ev": {"mean": 1.22, "standard_deviation": 0.18, "sites": 6}, "above_valence_edge_by_site_in_hse06_ev": [3.4, 3.45, 3.72, 4.06, 3.66, 3.72], "above_valence_edge_in_r2scan_ev": {"mean": 3.03, "standard_deviation": 0.23, "sites": 6}}, {"charges": "0/−1", "above_valence_edge_in_hse06_ev": {"mean": 4.21, "standard_deviation": 0.26, "sites": 6}, "below_conduction_edge_in_hse06_ev": {"mean": 0.68, "standard_deviation": 0.22, "sites": 6}, "above_valence_edge_by_site_in_hse06_ev": [3.81, 4.0, 4.31, 4.51, 4.39, 4.22], "above_valence_edge_in_r2scan_ev": {"mean": 3.54, "standard_deviation": 0.28, "sites": 6}}, {"charges": "−1/−2", "above_valence_edge_in_hse06_ev": {"mean": 4.74, "standard_deviation": 0.25, "sites": 6}, "below_conduction_edge_in_hse06_ev": {"mean": 0.14, "standard_deviation": 0.19, "sites": 6}, "above_valence_edge_by_site_in_hse06_ev": [4.44, 4.74, 4.77, 5.17, 4.58, 4.76], "above_valence_edge_where_all_carriers_are_on_or_beside_the_defect_in_hse06_ev": {"mean": 4.74, "standard_deviation": 0.28, "sites": 5}, "above_valence_edge_in_r2scan_ev": {"mean": 3.77, "standard_deviation": 0.21, "sites": 6}, "notes_on_hse06": ["At 1 of the 6 sites a carrier lies mainly on the film's atoms beyond the defect's first neighbours at charge −2, in a trap that the film has anyway or that the defect made.", "At 1 of the 6 sites it lies above the conduction edge, so charge −2 is at best metastable."]}], "vertical_levels": [{"from_charge": "+1", "to_charge": "0", "above_valence_edge_in_hse06_ev": {"mean": 4.64, "standard_deviation": 0.27, "sites": 6}, "below_conduction_edge_in_hse06_ev": {"mean": 0.25, "standard_deviation": 0.24, "sites": 6}, "above_valence_edge_by_site_in_hse06_ev": [4.45, 4.27, 4.84, 4.98, 4.54, 4.75], "notes_on_hse06": ["At 1 of the 6 sites it lies within the conduction band."]}, {"from_charge": "0", "to_charge": "+1", "above_valence_edge_in_hse06_ev": {"mean": 2.62, "standard_deviation": 0.23, "sites": 6}, "below_conduction_edge_in_hse06_ev": {"mean": 2.26, "standard_deviation": 0.17, "sites": 6}, "above_valence_edge_by_site_in_hse06_ev": [2.28, 2.54, 2.52, 2.98, 2.68, 2.73]}, {"from_charge": "−1", "to_charge": "0", "above_valence_edge_in_hse06_ev": {"mean": 3.22, "standard_deviation": 0.36, "sites": 6}, "below_conduction_edge_in_hse06_ev": {"mean": 1.67, "standard_deviation": 0.32, "sites": 6}, "above_valence_edge_by_site_in_hse06_ev": [2.55, 3.21, 3.2, 3.63, 3.32, 3.39]}, {"from_charge": "−2", "to_charge": "−1", "above_valence_edge_in_hse06_ev": {"mean": 3.73, "standard_deviation": 0.21, "sites": 5}, "below_conduction_edge_in_hse06_ev": {"mean": 1.17, "standard_deviation": 0.26, "sites": 5}, "above_valence_edge_by_site_in_hse06_ev": [3.66, null, 4.04, 3.77, 3.45, 3.72], "notes_on_hse06": ["At 1 of the 6 sites there is no value, as a carrier lay away from the defect, the orbital nearest the gap wasn't the defect's, the changed state wasn't found on it, or a calculation failed. The mean leaves such sites out."]}], "u_by_charge_in_hse06_ev": {"0": {"mean": 0.54, "standard_deviation": 0.11, "sites": 6}, "−1": {"mean": 0.5, "standard_deviation": 0.19, "sites": 5}}, "states_in_hse06": [{"charge": "+1", "sites_where_it_is_the_lowest_of_the_charges_tried_somewhere_in_the_gap": 6, "sites_by_unpaired_electrons": {"0": 6}, "bonds_of_the_added_W": {"O": {"mean_number": 6.0, "mean_length_angstrom": 1.93}}, "formation_energy_in_r2scan_ev": {"mean": 0.5, "standard_deviation": 0.22, "sites": 6}}, {"charge": "0", "sites_by_where_its_carriers_lie": {"on or beside the defect": 6}, "sites_where_it_is_the_lowest_of_the_charges_tried_somewhere_in_the_gap": 6, "sites_by_unpaired_electrons": {"1": 6}, "sites_by_element_with_most_spin": {"W": 6}, "spin_on_the_added_W_where_the_state_has_unpaired_electrons": {"mean": 0.68, "standard_deviation": 0.03, "sites": 6}, "bonds_of_the_added_W": {"O": {"mean_number": 6.0, "mean_length_angstrom": 1.97}}, "formation_energy_in_r2scan_ev": {"mean": 3.53, "standard_deviation": 0.09, "sites": 6}}, {"charge": "−1", "sites_by_where_its_carriers_lie": {"on or beside the defect": 6}, "sites_where_it_is_the_lowest_of_the_charges_tried_somewhere_in_the_gap": 6, "sites_by_unpaired_electrons": {"2": 5, "0": 1}, "sites_by_element_with_most_spin": {"W": 5}, "spin_on_the_added_W_where_the_state_has_unpaired_electrons": {"mean": 1.31, "standard_deviation": 0.07, "sites": 5}, "bonds_of_the_added_W": {"O": {"mean_number": 6.0, "mean_length_angstrom": 2.01}}, "formation_energy_in_r2scan_ev": {"mean": 7.07, "standard_deviation": 0.35, "sites": 6}}, {"charge": "−2", "sites_by_where_its_carriers_lie": {"on or beside the defect": 5, "some trapped elsewhere in the film": 1}, "sites_where_it_is_the_lowest_of_the_charges_tried_somewhere_in_the_gap": 5, "sites_by_unpaired_electrons": {"1": 5, "3": 1}, "sites_by_element_with_most_spin": {"W": 6}, "the_guests_spin_and_bonds_are_of": "the 5 of these sites with no carrier elsewhere", "spin_on_the_added_W_where_the_state_has_unpaired_electrons": {"mean": 0.91, "standard_deviation": 0.6, "sites": 5}, "bonds_of_the_added_W": {"O": {"mean_number": 6.0, "mean_length_angstrom": 2.04}}, "formation_energy_in_r2scan_ev": {"mean": 10.84, "standard_deviation": 0.48, "sites": 6}}], "film": {"cells": 6, "atoms_in_a_cell": {"O": 75, "Ta": 30}, "atoms_of_all_its_cells_by_number_of_bonds_in_r2scan": {"O": {"2": 305, "3": 144, "4": 1}, "Ta": {"4": 2, "5": 50, "6": 109, "7": 18, "8": 1}}, "density_in_r2scan_rvv10_g_per_cm3": 7.66, "static_dielectric_constant_in_r2scan": 22.49, "electronic_dielectric_constant_in_r2scan": 4.44, "gap_in_hse06_ev": 4.88, "gap_in_r2scan_ev": 3.78, "cells_found_to_trap_one_hole_stably_with_nothing_added_in_hse06": "6 of 6", "level_of_that_hole_above_valence_edge_in_hse06_ev": {"mean": 1.01, "standard_deviation": 0.08, "sites": 6}, "cells_found_to_trap_one_electron_stably_with_nothing_added_in_hse06": "6 of 6", "level_of_that_electron_above_valence_edge_in_hse06_ev": {"mean": 4.6, "standard_deviation": 0.14, "sites": 6}}, "run_times": ["a batch of r²SCAN relaxations in our DFT code, 75 runs (105 atoms): 13 to 844 s each on 16 vCPUs (AMD EPYC).", "a batch of HSE06 relaxations in our DFT code, 37 runs (105 atoms): 44 to 959 s each on 16 vCPUs (AMD EPYC).", "a batch of HSE06 single points in our DFT code, 6 runs (105 atoms): 230 to 457 s each on 16 vCPUs (AMD EPYC)."]}